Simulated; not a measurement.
{"formula": "BaAu2Si2", "space_group": "P4/nmm", "property": "relaxed structure and formation energy", "method": {"name": "r²SCAN", "program": "our DFT code", "known_error": "On alloys and other crystals with few anions or none in our tests, it missed measured formation enthalpies by 0.05 eV per atom and volumes by 1.5% on average. Its competing phases and elements may have used any of our builds. Put on one zero, their energies agreed within 0.13 meV per atom in nine of ten, but about one magnetic run in fifty ended in another state."}, "notes": ["A learned potential took the relaxation's first steps, and DFT finished it. No distortion of lower symmetry was looked for, except any that an order of spins or orbitals brings, so the crystal may be unstable against one.", "The values with spin–orbit coupling rest on a further run, with no atom moved. All the others leave it out. In our tests on six compounds, our DFT code and VASP differed by 0.01 eV per atom on average in the coupling's effect on the formation energy.", "The hull is built from a list of measured and predicted phases of these elements, in the same method. Most of those were relaxed by a learned potential and then loosely by DFT, which in a few left the potential's cell as it was.", "In our tests the cohesive energies of 22 transition metals missed by 0.4 eV per atom on average, and a compound carries its elements' errors in proportion.", "The states at the Fermi level are averaged over about 0.1 eV.", "A label such as Au1 counts that element's sites, in the structure's order.", "The formation energy is relative to bcc Ba, fcc Au and diamond Si."], "structure": {"origin_choice": 2, "cell": {"a": 4.524, "c": 10.427}, "sites": [["Ba", "2c", 0.25, 0.25, 0.2519], ["Au", "2a", 0.75, 0.25, 0], ["Au", "2c", 0.25, 0.25, 0.6196], ["Si", "2b", 0.75, 0.25, 0.5], ["Si", "2c", 0.25, 0.25, 0.8747]], "relaxed_in": "r²SCAN", "before_relaxation": {"source": "a calculated one from the Open Quantum Materials Database", "space_group": "P4/nmm", "origin_choice": 2, "cell": {"a": 4.553, "c": 10.528}, "sites": [["Ba", "2c", 0.25, 0.25, 0.2521], ["Au", "2a", 0.75, 0.25, 0], ["Au", "2c", 0.25, 0.25, 0.6206], ["Si", "2b", 0.75, 0.25, 0.5], ["Si", "2c", 0.25, 0.25, 0.8733]]}}, "values": {"formation_energy_eV_per_atom": -0.465, "energy_above_hull_meV_per_atom": 65, "cohesive_energy_eV_per_atom": 4.11, "band_gap_eV": 0.0, "states_at_fermi_level_per_eV_per_atom": 0.46, "unenhanced_sommerfeld_coefficient_mJ_per_K2_per_mol_of_atoms": 1.07, "density_g_per_cm3": 9.14, "volume_Å3_per_atom": 21.34, "magnetic_order": "none", "formation_energy_with_spin_orbit_eV_per_atom": -0.494, "band_gap_with_spin_orbit_eV": 0.0, "states_at_fermi_level_with_spin_orbit_per_eV_per_atom": 0.46, "dimensions_of_bonding": 3, "is_polar": false, "nearest_neighbours_Å": {"Au–Si": 2.58, "Ba–Si": 3.44}, "neighbours": {"Ba": "8 Si (4 at 3.44 and 4 at 3.46 Å) and 8 Au at 3.47 Å [1 more Si at 3.93 Å]", "Au1": "4 Si at 2.61 Å, 4 Au at 3.20 Å and 4 Ba at 3.47 Å", "Au2": "5 Si (4 at 2.58 and 1 at 2.66 Å) and 4 Ba at 3.47 Å", "Si1": "4 Au at 2.58 Å, 4 Si at 3.20 Å and 4 Ba at 3.44 Å", "Si2": "5 Au (4 at 2.61 and 1 at 2.66 Å) and 4 Ba at 3.46 Å [1 more Ba at 3.93 Å]"}, "lowest_mixture_of_other_formulas": [{"formula": "BaAu3Si", "space_group": "P4/nmm", "share_of_atoms": 0.578, "formation_energy_eV_per_atom": -0.612, "structure_is_from": "OQMD"}, {"formula": "Ba4Au3Si20", "space_group": "Pm-3n", "share_of_atoms": 0.304, "formation_energy_eV_per_atom": -0.325, "structure_is_from": "the Materials Project"}, {"formula": "Ba2AuSi3", "space_group": "Fddd", "share_of_atoms": 0.118, "formation_energy_eV_per_atom": -0.658, "structure_is_by_analogy": true}], "energy_above_that_mixture_meV_per_atom": 65}, "notes_on_the_results": {"notes": ["Another structure of this formula, one built by analogy with a form of BaAu₂Ge₂, in space group I4/mmm, lies 6 meV per atom below the crystal. That structure has a formation energy of −0.471 eV per atom and 21.3 Å³ per atom, and is listed with 5 atoms in its primitive cell. On its own mesh of k-points, that structure's gap is zero in r²SCAN.", "The relaxed crystal is itself among the listed phases, one built by analogy with a form of BaAu₂Sn₂.", "No lower state came from starting with parallel spins."]}, "run_times": {"relaxation_and_ground_state": ["The learned potential PET-MAD, first guess at the structure, which DFT may not use (10 atoms): 13 s on 4 vCPUs (AMD EPYC).", "Our DFT code, r²SCAN single point, 5 runs (10 atoms): from 9 s (144 k-points, light settings) to 20 s (432 k-points) on 4 vCPUs, summing to 69 s.", "Our DFT code, r²SCAN relaxation (10 atoms, 192 k-points, 5 steps): 8 s on 16 vCPUs (AMD EPYC).", "Our DFT code, r²SCAN single point with band energies (10 atoms, 216 k-points, bands at 121 k-points): 10 s on 16 vCPUs (AMD EPYC).", "Our DFT code, r²SCAN single point with density of states (10 atoms, 147 k-points, 1,176-point k-mesh for the density of states): 8 s on 16 vCPUs (AMD EPYC).", "Our DFT code, r²SCAN+SOC single point with density of states (10 atoms, 147 k-points, 1,176-point k-mesh for the density of states): 26 s on 16 vCPUs (AMD EPYC).", "Together these used 19 vCPU-minutes."]}}